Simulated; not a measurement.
{"material": "monolayer BiOBr on MoSi₂(110)", "family": "contacts to monolayer semiconductors", "design": {"channel": "BiOBr", "contact": "MoSi2", "face": null}, "system": "monolayer BiOBr on MoSi₂(110)", "channel": "BiOBr", "contact": "MoSi₂", "contact_structure": "C11b", "contact_face": "(110)", "method": "One unstrained sheet on a slab of the contact, relaxed in r²SCAN+rVV10 by our DFT code, with 0.1 eV of Gaussian smearing, from a structure that the learned potential PET-MAD had chosen and relaxed. The Fermi level and the electrostatic potential are from r²SCAN+rVV10 single points in our DFT code. The work of separation is from r²SCAN+rVV10 single points on the whole and its two parts, in our DFT code. The free sheet's HSE06 band edges, from our DFT code, with spin–orbit shifts from HSE06 runs with and without the coupling in our DFT code, are placed by the electrostatic potential at the sheet's innermost atoms. The values are the cells' weighted mean. The check against measurements used spin–orbit shifts from r²SCAN+rVV10 in VASP, and wasn't repeated with the shifts that are used here.", "check_against_measurements": {"summary": "Against published spectra of 18 monolayers on clean conductors (such as those of Bruix et al.), hole barriers were 0.20 eV off (root mean square, and 0.64 at worst), and the change from one channel to another 0.13 eV off, while three monolayer transistors' electron barriers (Xing et al. and Liu et al.) were 0.16 to 0.63 eV under the calculated ones. The change from one contact to another is much less sure: in those spectra it was 0.23 eV off, no better than predicting no change (0.20), and in devices, mostly of thicker flakes that were calculated as one sheet, it was 0.34 eV off against 0.42, a gain that rests on one laboratory's series, with only 5 of 14 large calculated changes measured at half their size or more. One more measured contact gave no result, as its relaxation didn't settle. A later comparison, with one spectrum each of MoSSe, WSSe, PtTe₂, phosphorene, arsenene and PbI₂ (such as that of Sakano et al.), was worse: their hole barriers were 0.38 eV off (0.73 for phosphorene), and a change of channel 0.41 eV, against 0.73 for predicting none. Beyond those, only the dichalcogenides of Mo and W, PtSe₂, InSe and GaSe were compared. The other properties, the metallic compounds and most of the other contacts weren't.", "properties": {"electron barrier": {"bar": "missed, with an error of 0.23 eV in a change of contact in spectra, against 0.20 for predicting no change, though it met the bar in devices and, over all the spectra, for a change of channel", "least_change_taken_as_resolved": "0.45 eV"}, "hole barrier": {"bar": "missed, with an error of 0.23 eV in a change of contact in spectra, against 0.20 for predicting no change, though it met the bar in devices and, over all the spectra, for a change of channel", "least_change_taken_as_resolved": "0.45 eV"}}, "failed": {"a barrier's change between two contacts, against spectra": "an error in a change of 0.23 eV, against a bar of 0.40 and 0.20 for predicting no change, though it beat that against devices"}}, "limits": "This is an ideal, clean and static contact to an undoped sheet, unlike a metal that is evaporated straight onto one. The free sheet's edges are moved rigidly, which leaves out the contact's screening of the gap and the mixing of their states. Barriers read from transistors can be far lower. Only pure Fe, Co and Ni have spin, and no charge density wave is looked for, though a contact's free top layer can relax into one. The sheet can shift one thin slab's work function by up to about 0.3 eV.", "caution": "Some of these results are doubtful; see the notes after them.", "definitions": "The electron barrier is the sheet's conduction edge less the Fermi level, and the hole barrier the Fermi level less its valence edge. The spacing is between the two facing planes of atoms. The work of separation parts the two without letting either relax.", "free_sheet": {"structure": "matlockite type", "lattice_A": [3.898, 3.898], "ionisation_energy_eV": 7.879, "electron_affinity_eV": 4.886}, "values": {"electron_barrier_eV": -0.679, "hole_barrier_eV": 3.673, "work_function_of_slab_underside_eV": 4.184, "vacuum_level_change_on_adding_sheet_eV": 0.067, "rigid_work_of_separation_J_per_m2": 0.566, "spacing_between_outer_planes_A": 2.944}, "cells": [{"contact_thickness": "4 planes", "contact_strains": [-0.0034, -0.0127], "area_A2": 121.58, "weight": 0.5, "values": {"electron_barrier_eV": -0.669, "hole_barrier_eV": 3.662, "work_function_of_slab_underside_eV": 4.198, "vacuum_level_change_on_adding_sheet_eV": 0.059, "rigid_work_of_separation_J_per_m2": 0.558, "spacing_between_outer_planes_A": 2.947}, "largest_force_eV_per_A": 0.038, "structure_from_learned_potential": {"cell_A": [[-7.797, 0.0, 0.0], [-3.898, -15.594, 0.0], [0.0, 0.0, 29.448]], "symbols": ["Bi", "Br", "Bi", "O", "O", "Br", "Bi", "Br", "Bi", "O", "O", "Br", "Bi", "Br", "Bi", "O", "O", "Br", "Bi", "Br", "Bi", "O", "O", "Br", "Bi", "Br", "Bi", "O", "O", "Br", "Bi", "Br", "Bi", "O", "O", "Br", "Bi", "Br", "Bi", "O", "O", "Br", "Bi", "Br", "Bi", "O", "O", "Br", "Mo", "Mo", "Mo", "Mo", "Mo", "Mo", "Mo", "Si", "Si", "Si", "Si", "Si", "Si", "Si", "Si", "Si", "Si", "Si", "Si", "Si", "Si", "Mo", "Mo", "Mo", "Mo", "Mo", "Mo", "Mo", "Si", "Si", "Si", "Si", "Si", "Si", "Si", "Si", "Si", "Si", "Si", "Si", "Si", "Si", "Mo", "Mo", "Mo", "Mo", "Mo", "Mo", "Mo", "Si", "Si", "Si", "Si", "Si", "Si", "Si", "Si", "Si", "Si", "Si", "Si", "Si", "Si", "Mo", "Mo", "Mo", "Mo", "Mo", "Mo", "Mo", "Si", "Si", "Si", "Si", "Si", "Si", "Si", "Si", "Si", "Si", "Si", "Si", "Si", "Si"], "positions_A": [[-19.498, -26.985, 20.845], [-17.55, -25.012, 22.409], [-17.556, -25.076, 18.309], [-19.499, -25.055, 19.541], [-17.536, -26.998, 19.578], [-19.488, -27.076, 16.808], [-19.498, -23.081, 20.766], [-17.548, -21.15, 22.37], [-17.549, -21.146, 18.252], [-19.499, -21.156, 19.475], [-17.543, -23.096, 19.487], [-19.486, -23.372, 16.583], [-19.498, -19.2, 20.765], [-17.547, -17.288, 22.407], [-17.542, -17.217, 18.306], [-19.498, -17.246, 19.532], [-17.555, -19.201, 19.484], [-19.49, -19.452, 16.453], [-15.599, -26.986, 20.842], [-13.645, -25.01, 22.409], [-13.645, -25.072, 18.308], [-15.596, -25.05, 19.536], [-13.662, -26.996, 19.572], [-15.599, -26.913, 16.488], [-15.599, -23.092, 20.766], [-13.65, -21.15, 22.371], [-13.651, -21.146, 18.248], [-15.597, -21.14, 19.475], [-13.655, -23.095, 19.482], [-15.6, -22.848, 16.454], [-15.6, -19.21, 20.764], [-13.654, -17.29, 22.407], [-13.657, -17.221, 18.306], [-15.598, -17.24, 19.538], [-13.644, -19.201, 19.482], [-15.6, -18.938, 16.593], [-15.6, -15.307, 20.843], [-13.658, -13.357, 22.448], [-13.656, -13.351, 18.359], [-15.6, -13.351, 19.596], [-13.638, -15.3, 19.572], [-15.601, -15.217, 16.801], [-11.701, -15.306, 20.84], [-9.744, -13.354, 22.447], [-9.748, -13.347, 18.358], [-11.699, -13.35, 19.582], [-9.764, -15.299, 19.571], [-11.697, -15.382, 16.486], [-0.002, 0.005, 13.768], [-3.901, -2.255, 13.718], [-3.897, -6.706, 13.758], [-3.898, -11.146, 13.768], [-7.799, -4.436, 13.757], [-7.795, -8.884, 13.719], [-7.797, -13.368, 13.685], [-10.356, -13.346, 13.787], [-6.488, -15.573, 13.761], [-2.576, -4.456, 13.758], [-2.563, -8.913, 13.762], [-6.468, -2.186, 13.781], [-6.481, -6.636, 13.766], [-6.492, -11.104, 13.764], [-9.103, -11.156, 13.76], [-5.237, -13.381, 13.785], [-1.335, -2.22, 13.761], [-9.119, -6.677, 13.755], [-5.201, -0.031, 13.761], [-5.211, -4.497, 13.766], [-5.226, -8.947, 13.78], [-5.848, -1.114, 11.507], [-1.949, -3.342, 11.507], [-1.949, -7.797, 11.507], [-9.746, -12.252, 11.507], [-5.848, -5.569, 11.507], [-5.848, -10.025, 11.507], [-5.848, -14.48, 11.507], [-8.439, -14.467, 11.534], [-0.642, -1.101, 11.534], [-8.439, -5.556, 11.534], [-8.439, -10.012, 11.534], [-4.541, -3.329, 11.534], [-4.541, -7.784, 11.534], [-4.541, -12.24, 11.534], [-7.155, -12.265, 11.534], [-11.053, -14.493, 11.534], [-7.155, -3.354, 11.534], [-7.155, -7.81, 11.534], [-3.256, -1.127, 11.534], [-3.256, -5.582, 11.534], [-3.256, -10.037, 11.534], [-3.898, -2.228, 9.271], [-7.797, -4.455, 9.271], [-7.797, -8.911, 9.271], [-7.797, -13.366, 9.271], [-3.898, -6.683, 9.271], [-3.898, -11.138, 9.271], [0.0, 0.0, 9.271], [-6.49, -15.581, 9.241], [-6.49, -2.215, 9.241], [-6.49, -6.67, 9.241], [-6.49, -11.126, 9.241], [-2.592, -4.443, 9.241], [-2.592, -8.898, 9.241], [-10.388, -13.353, 9.241], [-5.205, -13.379, 9.241], [-5.205, -0.013, 9.241], [-5.205, -4.468, 9.241], [-5.205, -8.924, 9.241], [-1.307, -2.24, 9.241], [-9.104, -6.696, 9.241], [-9.104, -11.151, 9.241], [-1.949, -3.342, 7.076], [-5.848, -5.569, 7.076], [-5.848, -10.025, 7.076], [-5.848, -14.48, 7.076], [-1.949, -7.797, 7.076], [-9.746, -12.252, 7.076], [-5.848, -1.114, 7.076], [-0.642, -1.101, 7.0], [-4.541, -3.329, 7.0], [-4.541, -7.784, 7.0], [-4.541, -12.24, 7.0], [-8.439, -5.556, 7.0], [-8.439, -10.012, 7.0], [-8.439, -14.467, 7.0], [-11.053, -14.493, 7.0], [-3.256, -1.127, 7.0], [-3.256, -5.582, 7.0], [-3.256, -10.037, 7.0], [-7.155, -3.354, 7.0], [-7.155, -7.81, 7.0], [-7.155, -12.265, 7.0]]}, "structure_after_dft": {"cell_A": [[-7.797, 0.0, 0.0], [-3.898, -15.594, 0.0], [0.0, 0.0, 29.448]], "symbols": ["Bi", "Br", "Bi", "O", "O", "Br", "Bi", "Br", "Bi", "O", "O", "Br", "Bi", "Br", "Bi", "O", "O", "Br", "Bi", "Br", "Bi", "O", "O", "Br", "Bi", "Br", "Bi", "O", "O", "Br", "Bi", "Br", "Bi", "O", "O", "Br", "Bi", "Br", "Bi", "O", "O", "Br", "Bi", "Br", "Bi", "O", "O", "Br", "Mo", "Mo", "Mo", "Mo", "Mo", "Mo", "Mo", "Si", "Si", "Si", "Si", "Si", "Si", "Si", "Si", "Si", "Si", "Si", "Si", "Si", "Si", "Mo", "Mo", "Mo", "Mo", "Mo", "Mo", "Mo", "Si", "Si", "Si", "Si", "Si", "Si", "Si", "Si", "Si", "Si", "Si", "Si", "Si", "Si", "Mo", "Mo", "Mo", "Mo", "Mo", "Mo", "Mo", "Si", "Si", "Si", "Si", "Si", "Si", "Si", "Si", "Si", "Si", "Si", "Si", "Si", "Si", "Mo", "Mo", "Mo", "Mo", "Mo", "Mo", "Mo", "Si", "Si", "Si", "Si", "Si", "Si", "Si", "Si", "Si", "Si", "Si", "Si", "Si", "Si"], "positions_A": [[-19.496, -26.99, 20.842], [-17.546, -25.028, 22.397], [-17.555, -25.064, 18.323], [-19.497, -25.056, 19.562], [-17.535, -26.997, 19.583], [-19.484, -27.05, 16.846], [-19.494, -23.087, 20.798], [-17.549, -21.156, 22.374], [-17.549, -21.149, 18.289], [-19.5, -21.161, 19.518], [-17.542, -23.094, 19.531], [-19.475, -23.285, 16.684], [-19.496, -19.198, 20.799], [-17.552, -17.271, 22.396], [-17.542, -17.233, 18.323], [-19.502, -17.254, 19.559], [-17.553, -19.203, 19.533], [-19.489, -19.367, 16.593], [-15.599, -26.992, 20.845], [-13.646, -25.026, 22.398], [-13.643, -25.062, 18.333], [-15.594, -25.044, 19.557], [-13.66, -26.992, 19.58], [-15.598, -26.948, 16.609], [-15.6, -23.1, 20.798], [-13.65, -21.157, 22.376], [-13.649, -21.149, 18.301], [-15.596, -21.135, 19.517], [-13.653, -23.092, 19.528], [-15.606, -22.923, 16.59], [-15.602, -19.212, 20.798], [-13.652, -17.272, 22.397], [-13.656, -17.236, 18.333], [-15.599, -17.242, 19.563], [-13.647, -19.204, 19.529], [-15.621, -19.003, 16.674], [-15.601, -15.307, 20.842], [-13.653, -13.35, 22.419], [-13.655, -13.353, 18.358], [-15.599, -13.352, 19.596], [-13.64, -15.305, 19.582], [-15.614, -15.244, 16.845], [-11.701, -15.305, 20.845], [-9.749, -13.34, 22.42], [-9.746, -13.35, 18.358], [-11.701, -13.352, 19.586], [-9.764, -15.3, 19.585], [-11.7, -15.354, 16.61], [0.0, 0.008, 13.742], [-3.9, -2.254, 13.715], [-3.898, -6.705, 13.736], [-3.899, -11.145, 13.741], [-7.798, -4.432, 13.735], [-7.796, -8.884, 13.713], [-7.797, -13.366, 13.686], [-10.358, -13.351, 13.749], [-6.494, -15.572, 13.737], [-2.578, -4.453, 13.728], [-2.565, -8.908, 13.736], [-6.475, -2.194, 13.747], [-6.486, -6.64, 13.74], [-6.494, -11.102, 13.744], [-9.101, -11.16, 13.738], [-5.237, -13.38, 13.748], [-1.334, -2.229, 13.735], [-9.118, -6.685, 13.729], [-5.203, -0.036, 13.744], [-5.212, -4.497, 13.739], [-5.222, -8.943, 13.747], [-5.848, -1.114, 11.502], [-1.949, -3.342, 11.502], [-1.949, -7.797, 11.502], [-9.746, -12.252, 11.502], [-5.848, -5.569, 11.502], [-5.848, -10.025, 11.502], [-5.848, -14.48, 11.502], [-8.439, -14.467, 11.524], [-0.642, -1.101, 11.524], [-8.439, -5.556, 11.524], [-8.439, -10.012, 11.524], [-4.541, -3.329, 11.524], [-4.541, -7.784, 11.524], [-4.541, -12.24, 11.524], [-7.155, -12.265, 11.524], [-11.053, -14.493, 11.524], [-7.155, -3.354, 11.524], [-7.155, -7.81, 11.524], [-3.256, -1.127, 11.524], [-3.256, -5.582, 11.524], [-3.256, -10.037, 11.524], [-3.898, -2.228, 9.262], [-7.797, -4.455, 9.262], [-7.797, -8.911, 9.262], [-7.797, -13.366, 9.262], [-3.898, -6.683, 9.262], [-3.898, -11.138, 9.262], [0.0, 0.0, 9.262], [-6.49, -15.581, 9.22], [-6.49, -2.215, 9.22], [-6.49, -6.67, 9.22], [-6.49, -11.126, 9.22], [-2.592, -4.443, 9.22], [-2.592, -8.898, 9.22], [-10.388, -13.353, 9.22], [-5.205, -13.379, 9.22], [-5.205, -0.013, 9.22], [-5.205, -4.468, 9.22], [-5.205, -8.924, 9.22], [-1.307, -2.24, 9.22], [-9.104, -6.696, 9.22], [-9.104, -11.151, 9.22], [-1.949, -3.342, 7.057], [-5.848, -5.569, 7.057], [-5.848, -10.025, 7.057], [-5.848, -14.48, 7.057], [-1.949, -7.797, 7.057], [-9.746, -12.252, 7.057], [-5.848, -1.114, 7.057], [-0.642, -1.101, 6.986], [-4.541, -3.329, 6.986], [-4.541, -7.784, 6.986], [-4.541, -12.24, 6.986], [-8.439, -5.556, 6.986], [-8.439, -10.012, 6.986], [-8.439, -14.467, 6.986], [-11.053, -14.493, 6.986], [-3.256, -1.127, 6.986], [-3.256, -5.582, 6.986], [-3.256, -10.037, 6.986], [-7.155, -3.354, 6.986], [-7.155, -7.81, 6.986], [-7.155, -12.265, 6.986]]}}, {"contact_thickness": "5 planes", "contact_strains": [-0.0034, -0.0127], "area_A2": 121.58, "weight": 0.5, "values": {"electron_barrier_eV": -0.689, "hole_barrier_eV": 3.683, "work_function_of_slab_underside_eV": 4.17, "vacuum_level_change_on_adding_sheet_eV": 0.074, "rigid_work_of_separation_J_per_m2": 0.574, "spacing_between_outer_planes_A": 2.941}, "largest_force_eV_per_A": 0.022, "structure_from_learned_potential": {"cell_A": [[-7.797, 0.0, 0.0], [-3.898, -15.594, 0.0], [0.0, 0.0, 31.732]], "symbols": ["Bi", "Br", "Bi", "O", "O", "Br", "Bi", "Br", "Bi", "O", "O", "Br", "Bi", "Br", "Bi", "O", "O", "Br", "Bi", "Br", "Bi", "O", "O", "Br", "Bi", "Br", "Bi", "O", "O", "Br", "Bi", "Br", "Bi", "O", "O", "Br", "Bi", "Br", "Bi", "O", "O", "Br", "Bi", "Br", "Bi", "O", "O", "Br", "Mo", "Mo", "Mo", "Mo", "Mo", "Mo", "Mo", "Si", "Si", "Si", "Si", "Si", "Si", "Si", "Si", "Si", "Si", "Si", "Si", "Si", "Si", "Mo", "Mo", "Mo", "Mo", "Mo", "Mo", "Mo", "Si", "Si", "Si", "Si", "Si", "Si", "Si", "Si", "Si", "Si", "Si", "Si", "Si", "Si", "Mo", "Mo", "Mo", "Mo", "Mo", "Mo", "Mo", "Si", "Si", "Si", "Si", "Si", "Si", "Si", "Si", "Si", "Si", "Si", "Si", "Si", "Si", "Mo", "Mo", "Mo", "Mo", "Mo", "Mo", "Mo", "Si", "Si", "Si", "Si", "Si", "Si", "Si", "Si", "Si", "Si", "Si", "Si", "Si", "Si", "Mo", "Mo", "Mo", "Mo", "Mo", "Mo", "Mo", "Si", "Si", "Si", "Si", "Si", "Si", "Si", "Si", "Si", "Si", "Si", "Si", "Si", "Si"], "positions_A": [[-15.598, -23.08, 23.055], [-13.65, -21.137, 24.66], [-13.649, -21.135, 20.537], [-15.596, -21.129, 21.764], [-13.654, -23.084, 21.772], [-15.598, -22.836, 18.737], [-15.599, -19.198, 23.052], [-13.655, -17.276, 24.693], [-13.656, -17.21, 20.592], [-15.598, -17.229, 21.823], [-13.643, -19.189, 21.77], [-15.598, -18.935, 18.879], [-15.6, -15.296, 23.128], [-13.659, -13.347, 24.732], [-13.656, -13.339, 20.645], [-15.6, -13.339, 21.881], [-13.638, -15.289, 21.857], [-15.6, -15.207, 19.084], [-11.7, -23.069, 23.056], [-9.752, -21.137, 24.659], [-9.752, -21.136, 20.54], [-11.701, -21.144, 21.765], [-9.745, -23.085, 21.778], [-11.686, -23.35, 18.877], [-11.7, -19.188, 23.052], [-9.75, -17.275, 24.693], [-9.745, -17.206, 20.591], [-11.7, -17.234, 21.817], [-9.757, -19.189, 21.772], [-11.69, -19.445, 18.735], [-11.7, -15.295, 23.124], [-9.744, -13.344, 24.732], [-9.747, -13.334, 20.642], [-11.698, -13.338, 21.866], [-9.764, -15.288, 21.854], [-11.695, -15.374, 18.768], [-11.7, -11.381, 23.129], [-9.747, -9.406, 24.697], [-9.746, -9.465, 20.596], [-11.696, -9.444, 21.824], [-9.763, -11.39, 21.858], [-11.699, -11.311, 18.769], [-7.802, -11.38, 23.132], [-5.856, -9.408, 24.697], [-5.86, -9.469, 20.598], [-7.803, -9.449, 21.829], [-5.84, -11.392, 21.865], [-7.791, -11.462, 19.096], [-0.001, 0.004, 16.042], [-3.9, -2.255, 15.992], [-3.896, -6.705, 16.033], [-3.898, -11.146, 16.041], [-7.798, -4.436, 16.031], [-7.794, -8.885, 15.993], [-7.797, -13.368, 15.959], [-10.355, -13.345, 16.072], [-6.488, -15.572, 16.045], [-2.575, -4.455, 16.042], [-2.562, -8.912, 16.047], [-6.467, -2.186, 16.066], [-6.48, -6.638, 16.051], [-6.491, -11.105, 16.048], [-9.102, -11.157, 16.046], [-5.237, -13.381, 16.069], [-1.334, -2.22, 16.046], [-9.118, -6.678, 16.04], [-5.201, -0.031, 16.046], [-5.211, -4.497, 16.051], [-5.226, -8.948, 16.066], [-5.848, -1.114, 13.78], [-1.949, -3.342, 13.78], [-1.949, -7.797, 13.78], [-9.746, -12.252, 13.78], [-5.848, -5.569, 13.78], [-5.848, -10.025, 13.78], [-5.848, -14.48, 13.78], [-8.439, -14.467, 13.813], [-0.642, -1.101, 13.813], [-8.439, -5.556, 13.813], [-8.439, -10.012, 13.813], [-4.541, -3.329, 13.813], [-4.541, -7.784, 13.813], [-4.541, -12.24, 13.813], [-7.155, -12.265, 13.813], [-11.053, -14.493, 13.813], [-7.155, -3.354, 13.813], [-7.155, -7.81, 13.813], [-3.256, -1.127, 13.813], [-3.256, -5.582, 13.813], [-3.256, -10.037, 13.813], [-3.898, -2.228, 11.535], [-7.797, -4.455, 11.535], [-7.797, -8.911, 11.535], [-7.797, -13.366, 11.535], [-3.898, -6.683, 11.535], [-3.898, -11.138, 11.535], [0.0, 0.0, 11.535], [-6.49, -15.581, 11.527], [-6.49, -2.215, 11.527], [-6.49, -6.67, 11.527], [-6.49, -11.126, 11.527], [-2.592, -4.443, 11.527], [-2.592, -8.898, 11.527], [-10.388, -13.353, 11.527], [-5.205, -13.379, 11.527], [-5.205, -0.013, 11.527], [-5.205, -4.468, 11.527], [-5.205, -8.924, 11.527], [-1.307, -2.24, 11.527], [-9.104, -6.696, 11.527], [-9.104, -11.151, 11.527], [-1.949, -3.342, 9.282], [-5.848, -5.569, 9.282], [-5.848, -10.025, 9.282], [-5.848, -14.48, 9.282], [-1.949, -7.797, 9.282], [-9.746, -12.252, 9.282], [-5.848, -1.114, 9.282], [-0.642, -1.101, 9.251], [-4.541, -3.329, 9.251], [-4.541, -7.784, 9.251], [-4.541, -12.24, 9.251], [-8.439, -5.556, 9.251], [-8.439, -10.012, 9.251], [-8.439, -14.467, 9.251], [-11.053, -14.493, 9.251], [-3.256, -1.127, 9.251], [-3.256, -5.582, 9.251], [-3.256, -10.037, 9.251], [-7.155, -3.354, 9.251], [-7.155, -7.81, 9.251], [-7.155, -12.265, 9.251], [-7.797, -4.455, 7.087], [-3.898, -6.683, 7.087], [-3.898, -11.138, 7.087], [0.0, 0.0, 7.087], [-7.797, -8.911, 7.087], [-7.797, -13.366, 7.087], [-3.898, -2.228, 7.087], [-6.49, -2.215, 7.0], [-2.592, -4.443, 7.0], [-2.592, -8.898, 7.0], [-10.388, -13.353, 7.0], [-6.49, -6.67, 7.0], [-6.49, -11.126, 7.0], [-6.49, -15.581, 7.0], [-5.205, -0.013, 7.0], [-1.307, -2.24, 7.0], [-9.104, -6.696, 7.0], [-9.104, -11.151, 7.0], [-5.205, -4.468, 7.0], [-5.205, -8.924, 7.0], [-5.205, -13.379, 7.0]]}, "structure_after_dft": {"cell_A": [[-7.797, 0.0, 0.0], [-3.898, -15.594, 0.0], [0.0, 0.0, 31.732]], "symbols": ["Bi", "Br", "Bi", "O", "O", "Br", "Bi", "Br", "Bi", "O", "O", "Br", "Bi", "Br", "Bi", "O", "O", "Br", "Bi", "Br", "Bi", "O", "O", "Br", "Bi", "Br", "Bi", "O", "O", "Br", "Bi", "Br", "Bi", "O", "O", "Br", "Bi", "Br", "Bi", "O", "O", "Br", "Bi", "Br", "Bi", "O", "O", "Br", "Mo", "Mo", "Mo", "Mo", "Mo", "Mo", "Mo", "Si", "Si", "Si", "Si", "Si", "Si", "Si", "Si", "Si", "Si", "Si", "Si", "Si", "Si", "Mo", "Mo", "Mo", "Mo", "Mo", "Mo", "Mo", "Si", "Si", "Si", "Si", "Si", "Si", "Si", "Si", "Si", "Si", "Si", "Si", "Si", "Si", "Mo", "Mo", "Mo", "Mo", "Mo", "Mo", "Mo", "Si", "Si", "Si", "Si", "Si", "Si", "Si", "Si", "Si", "Si", "Si", "Si", "Si", "Si", "Mo", "Mo", "Mo", "Mo", "Mo", "Mo", "Mo", "Si", "Si", "Si", "Si", "Si", "Si", "Si", "Si", "Si", "Si", "Si", "Si", "Si", "Si", "Mo", "Mo", "Mo", "Mo", "Mo", "Mo", "Mo", "Si", "Si", "Si", "Si", "Si", "Si", "Si", "Si", "Si", "Si", "Si", "Si", "Si", "Si"], "positions_A": [[-15.599, -23.088, 23.087], [-13.649, -21.138, 24.665], [-13.648, -21.14, 20.589], [-15.595, -21.128, 21.806], [-13.652, -23.082, 21.817], [-15.604, -22.932, 18.867], [-15.601, -19.2, 23.082], [-13.653, -17.261, 24.681], [-13.654, -17.228, 20.614], [-15.597, -17.234, 21.842], [-13.646, -19.195, 21.811], [-15.615, -18.999, 18.949], [-15.599, -15.298, 23.12], [-13.639, -13.343, 24.701], [-13.652, -13.343, 20.64], [-15.596, -13.342, 21.876], [-13.638, -15.296, 21.858], [-15.61, -15.232, 19.118], [-11.697, -23.077, 23.086], [-9.751, -21.129, 24.663], [-9.751, -21.141, 20.578], [-11.702, -21.151, 21.806], [-9.745, -23.083, 21.821], [-11.68, -23.268, 18.969], [-11.698, -19.188, 23.083], [-9.754, -17.258, 24.68], [-9.744, -17.225, 20.605], [-11.703, -17.246, 21.836], [-9.755, -19.194, 21.815], [-11.689, -19.355, 18.87], [-11.698, -15.296, 23.124], [-9.741, -13.342, 24.702], [-9.745, -13.339, 20.639], [-11.698, -13.342, 21.865], [-9.761, -15.292, 21.861], [-11.697, -15.352, 18.875], [-11.699, -11.389, 23.128], [-9.753, -9.427, 24.683], [-9.744, -9.455, 20.619], [-11.695, -9.437, 21.842], [-9.76, -11.388, 21.862], [-11.699, -11.342, 18.877], [-7.798, -11.388, 23.123], [-5.854, -9.426, 24.684], [-5.857, -9.458, 20.611], [-7.801, -9.448, 21.848], [-5.838, -11.392, 21.864], [-7.789, -11.441, 19.128], [0.001, 0.007, 16.02], [-3.898, -2.254, 15.992], [-3.898, -6.706, 16.013], [-3.899, -11.144, 16.021], [-7.797, -4.432, 16.012], [-7.797, -8.886, 15.988], [-7.797, -13.368, 15.963], [-10.357, -13.35, 16.034], [-6.491, -15.573, 16.019], [-2.577, -4.455, 16.01], [-2.564, -8.91, 16.021], [-6.473, -2.194, 16.027], [-6.485, -6.641, 16.026], [-6.493, -11.103, 16.027], [-9.102, -11.161, 16.02], [-5.237, -13.381, 16.033], [-1.334, -2.227, 16.019], [-9.117, -6.686, 16.01], [-5.203, -0.037, 16.027], [-5.211, -4.498, 16.025], [-5.224, -8.944, 16.029], [-5.848, -1.114, 13.78], [-1.949, -3.342, 13.78], [-1.949, -7.797, 13.78], [-9.746, -12.252, 13.78], [-5.848, -5.569, 13.78], [-5.848, -10.025, 13.78], [-5.848, -14.48, 13.78], [-8.439, -14.467, 13.802], [-0.642, -1.101, 13.802], [-8.439, -5.556, 13.802], [-8.439, -10.012, 13.802], [-4.541, -3.329, 13.802], [-4.541, -7.784, 13.802], [-4.541, -12.24, 13.802], [-7.155, -12.265, 13.802], [-11.053, -14.493, 13.802], [-7.155, -3.354, 13.802], [-7.155, -7.81, 13.802], [-3.256, -1.127, 13.802], [-3.256, -5.582, 13.802], [-3.256, -10.037, 13.802], [-3.898, -2.228, 11.53], [-7.797, -4.455, 11.53], [-7.797, -8.911, 11.53], [-7.797, -13.366, 11.53], [-3.898, -6.683, 11.53], [-3.898, -11.138, 11.53], [0.0, 0.0, 11.53], [-6.49, -15.581, 11.517], [-6.49, -2.215, 11.517], [-6.49, -6.67, 11.517], [-6.49, -11.126, 11.517], [-2.592, -4.443, 11.517], [-2.592, -8.898, 11.517], [-10.388, -13.353, 11.517], [-5.205, -13.379, 11.517], [-5.205, -0.013, 11.517], [-5.205, -4.468, 11.517], [-5.205, -8.924, 11.517], [-1.307, -2.24, 11.517], [-9.104, -6.696, 11.517], [-9.104, -11.151, 11.517], [-1.949, -3.342, 9.275], [-5.848, -5.569, 9.275], [-5.848, -10.025, 9.275], [-5.848, -14.48, 9.275], [-1.949, -7.797, 9.275], [-9.746, -12.252, 9.275], [-5.848, -1.114, 9.275], [-0.642, -1.101, 9.238], [-4.541, -3.329, 9.238], [-4.541, -7.784, 9.238], [-4.541, -12.24, 9.238], [-8.439, -5.556, 9.238], [-8.439, -10.012, 9.238], [-8.439, -14.467, 9.238], [-11.053, -14.493, 9.238], [-3.256, -1.127, 9.238], [-3.256, -5.582, 9.238], [-3.256, -10.037, 9.238], [-7.155, -3.354, 9.238], [-7.155, -7.81, 9.238], [-7.155, -12.265, 9.238], [-7.797, -4.455, 7.074], [-3.898, -6.683, 7.074], [-3.898, -11.138, 7.074], [0.0, 0.0, 7.074], [-7.797, -8.911, 7.074], [-7.797, -13.366, 7.074], [-3.898, -2.228, 7.074], [-6.49, -2.215, 6.997], [-2.592, -4.443, 6.997], [-2.592, -8.898, 6.997], [-10.388, -13.353, 6.997], [-6.49, -6.67, 6.997], [-6.49, -11.126, 6.997], [-6.49, -15.581, 6.997], [-5.205, -0.013, 6.997], [-1.307, -2.24, 6.997], [-9.104, -6.696, 6.997], [-9.104, -11.151, 6.997], [-5.205, -4.468, 6.997], [-5.205, -8.924, 6.997], [-5.205, -13.379, 6.997]]}}], "notes_on_the_results": {"notes": ["in the slab's own method the sheet's conduction edge lies at −0.50 eV from the Fermi level, so with 0.1 eV of smearing electrons enter that band and hold the Fermi level there; the electron barrier uses HSE06's edge with its spin–orbit shift, which lies at −0.18 eV from that one", "a negative electron barrier means that there is none, and its size is overstated, by up to 0.18 eV, since in the slab's own method, which has no spin–orbit coupling, that band begins to fill so much later", "some of the sheet's atoms lie about a bond's length from the contact's, so mixed states may lie in its gap"]}, "run_times": ["starting structure from the learned potential PET-MAD, 2 runs (132 to 153 atoms): 69 to 77 s each on 16 vCPUs (Intel Xeon).", "r²SCAN+rVV10 relaxation in our DFT code, 2 runs (132 to 153 atoms): 457 to 1,171 s each on 60 vCPUs (AMD EPYC, Intel Xeon).", "r²SCAN+rVV10 single point in our DFT code, 2 runs (132 to 153 atoms): 291 to 366 s each on 60 vCPUs (Intel Xeon).", "r²SCAN+rVV10 single points on the whole and its two parts in our DFT code, 2 runs (132 to 153 atoms): 347 to 451 s each on 60 vCPUs (AMD EPYC).", "HSE06 run on the free sheet of BiOBr for its spin–orbit shifts, without the coupling, started from r²SCAN, in our DFT code (6 atoms): 557 s on 16 vCPUs (Intel Xeon).", "HSE06 run on the free sheet of BiOBr for its spin–orbit shifts, with the coupling, started from r²SCAN, in our DFT code (6 atoms): 3,389 s on 16 vCPUs (Intel Xeon)."]}